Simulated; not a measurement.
{"formula": "Fe2TaSi", "space_group": "Cmcm", "property": "magnetic ground state among collinear orders", "method": {"name": "r²SCAN", "program": "dft", "known_error": "On metals of V to Ni other than oxides and halides in our tests, it told rightly whether a magnet has a net moment or is an antiferromagnet in 82 of 96, made strong magnets' net moments 14% too large on average, and gave moments to 13 of 22 that have no magnetic order. Its competing phases and elements may have used any of our builds. Put on one zero, their energies agreed within 0.13 meV per atom in nine of ten, but about one magnetic run in fifty ended in another state."}, "notes": ["The moments are spins alone, and a site's is that within a sphere whose radius is about 0.4 of its atom's shortest bond.", "The values with spin–orbit coupling rest on a further run, with no atom moved and the spins started along c. All the others leave it out.", "r²SCAN puts the magnetic metals Cr, Fe and Co too low in energy beside many of their compounds, so one that has been made can seem unstable, most of all where that element is among its competing phases.", "Plain r²SCAN's moments in the antiferromagnetic metals that we tested were about right where the measured ones are large, but 1 to 2 μB too high where those are about 2 μB or less. Plain r²SCAN also gives moments, small or large, to many metals that have no magnetic order."], "caution": "Some of these results are doubtful; see the notes after them.", "values": {"magnetic_order": "antiferromagnetic", "kind_of_order_is_decided_in_this_method": true, "net_moment_μB_per_formula_unit": 0.0, "site_moments_μB": {"Fe": [2.08, -2.08]}, "with_spin_orbit": {"sizes_of_spin_moments_μB": {"Fe": 2.08}}, "without_it_on_the_same_k_points": {"sizes_of_spin_moments_μB": {"Fe": 2.08}}, "list_of_orders": [{"order": "the ground state's order (spins opposed in 1/3 of the Fe–Fe pairs at 2.69 Å and all at 2.77 Å)", "energy_meV_per_magnetic_atom": -105}, {"order": "spins opposed in none of the Fe–Fe pairs at 2.69 Å and all at 2.77 Å", "energy_meV_per_magnetic_atom": -67}, {"order": "spins opposed in 1/3 of the Fe–Fe pairs at 2.69 Å and none at 2.77 Å", "energy_meV_per_magnetic_atom": -65}, {"order": "spins opposed in half of the Fe–Fe pairs at 2.69 Å and half at 2.77 Å", "energy_meV_per_magnetic_atom": -15.7}, {"order": "parallel spins", "energy_meV_per_magnetic_atom": 0}, {"order": "spins opposed in all of the Fe–Fe pairs at 2.69 Å and all at 2.77 Å", "energy_meV_per_magnetic_atom": 19.8}]}, "structure": {"cell": {"a": 3.236, "b": 9.43, "c": 6.858}, "sites": [["Fe", "8f", 0, 0.1403, 0.0459], ["Ta", "4c", 0, 0.4543, 0.25], ["Si", "4c", 0, 0.7332, 0.25]], "relaxed_in": "r²SCAN", "starting_structure": "a calculated one from the Alexandria database"}, "ground_state": {"method": "r²SCAN", "program": "dft", "energy_above_hull_meV_per_atom": 84}, "notes_on_the_results": {"notes": ["By their coarse meshes of k-points, the list's energies can be several meV off.", "Spins are parallel out to 2.70 Å, and opposed in all of the Fe–Fe pairs at 2.72 Å and in all at 2.80 Å.", "This is the lowest state found from 19 collinear starts. The list's distances and energies, per Fe, are from rougher runs with fewer k-points, on the structure relaxed from parallel spins. With the two compared states relaxed and with the full k-points, this state lies 122 meV per Fe below parallel spins. The list leaves out further states, from +53 up."]}}